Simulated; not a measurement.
{"formula": "GeSe", "space_group": "Fm-3m", "property": "optical response and colour of a metal", "method": {"name": "r²SCAN", "program": "dft", "known_error": "In our tests on 21 metals, its reflectance near 633 nm missed the measured one by 4 percentage points in the median, but by 19 to 28 in copper, TiN and AuAl₂, and in an earlier test by 38 in VN."}, "notes": ["The spectrum is that of independent particles, without local fields or spin–orbit coupling. The free electrons' damping isn't calculated, but taken as 0.1 eV. The transitions between bands are smeared by 0.1 eV, and their lifetimes, which would smooth peaks and dips, are left out.", "A reflectance is a flat surface's at normal incidence, and the colour is that of its mirror reflection in daylight. They and ε are means over polarisations. The film is free-standing and has that mean ε, and the sunlight is AM1.5G. The sphere is far smaller than the wavelength, and a value for a range is a mean over photon energy. The dip is the lowest clear local minimum from 390 to 750 nm, and its place is only rough.", "The remaining notes are on the crystal's structure and ground state.", "A real form can lie above another if it is made at high pressure or temperature. DFT can also misrank two forms, as r²SCAN puts rutile above anatase, and hcp Co above bcc."], "caution": "Some of these results are doubtful; see the notes after them.", "structure": {"cell": {"a": 5.619}, "sites": [["Ge", "4a", 0, 0, 0], ["Se", "4b", 0.5, 0.5, 0.5]], "relaxed_in": "r²SCAN", "starting_structure": "a calculated one from the Materials Project"}, "values": {"unscreened_plasma_energy_of_free_electrons_eV": null, "lowest_plasmon_eV": null, "interband_onset_eV": null, "reflectance_percent": {"450 nm": 69, "550 nm": 77, "633 nm": 69, "650 nm": 68}, "permittivity_at_633_nm": {"ε1": 20, "ε2": 69}, "dip_in_reflectance": {"wavelength_nm": 420, "reflectance_percent": 66}, "interband_ε2": {"0.5 eV": 9.1, "0.75 eV": 16, "1 eV": 26, "1.25 eV": 44, "1.5 eV": 54, "2 eV": 72, "3 eV": 25, "5 eV": 3.2}, "colour_CIELAB": {"L*": 89, "a*": -7, "b*": 4, "C*": 8}, "sunlight_absorbed_by_an_opaque_piece_percent": 33, "daylight_through_a_10_nm_film_percent": 5, "absorption_of_a_small_sphere_in_water_um2_per_um3": {"400 to 700 nm": 6.5, "700 to 1350 nm": 1.4}, "mean_interband_ε2_from_800_to_2500_nm": 31}, "ground_state": {"method": "r²SCAN", "program": "dft", "energy_above_hull_meV_per_atom": 100, "magnetic_order": "none"}, "notes_on_the_results": {"notes": ["In this method it is a semimetal, whose few free carriers depend on how the Fermi level is smeared. Their plasma energy comes out about 0.2 eV, which is too rough to count as a value, and the plasmon gets none either.", "Up to 8 eV, the mean ε₂ of the transitions between bands has a local peak of 77 at 2.1 eV. It is already over 1 at 0.3 eV, the lowest energy that is looked at, so no onset is given.", "The absorption of a small sphere of it in water has no strong, clear peak between 0.5 and 5 eV, but rises to 97 μm² per μm³ by 5 eV. The sphere's plasmon needs ε₁ near −3.5 and a small ε₂.", "The remaining notes are on the crystal's structure and ground state.", "Another structure of this formula, one from Alexandria in space group R-3m, whose strongest bonds, judged by their lengths, form layers, lies 97 meV per atom below the crystal.", "The ground state's bands, in r²SCAN, touch or overlap only slightly, and that functional can close a real gap."]}, "run_times": {"this_property": ["r²SCAN single point with independent-particle optics (2 atoms, 9×9×9 k-mesh, 14 empty bands): 14 s on 4 vCPUs (AMD EPYC)."]}}